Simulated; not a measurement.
{"formula": "Y2SnTe4", "space_group": "C2/m", "property": "band gap under pressure", "method": {"name": "r²SCAN+rVV10, from cells of slightly less and more volume with the shape and atoms relaxed, at 0 K", "program": "dft", "known_error": "In our tests of r²SCAN on nine mostly stiff crystals without moments, the gap's dE/d ln V was on average 1.0 eV from the measured one and its dE/dP 7 meV per GPa, though a soft crystal's error per GPa can be many times that."}, "notes": ["The slopes leave out spin–orbit coupling, which can change them.", "The remaining notes are on the crystal's structure and ground state.", "Without spin–orbit coupling, a narrow gap in r²SCAN+rVV10 of a compound of Sb, Te, Hg or Tl can be too wide as well as too narrow."], "values": {"gap_slope_with_pressure_meV_per_GPa": -68.6, "gap_slope_with_log_volume_eV": 2.41, "least_direct_gap_slope_with_log_volume_eV": 2.82, "hydrostatic_bulk_modulus_GPa": 35.1}, "structure": {"cell": {"a": 16.38, "b": 4.383, "c": 7.599, "beta": 115.83}, "sites": [["Y", "4i", 0.2619, 0, 0.2768], ["Sn", "2a", 0, 0, 0], ["Te", "4i", 0.1236, 0, 0.4558], ["Te", "4i", 0.3628, 0, 0.0177]], "relaxed_in": "r²SCAN+rVV10", "starting_structure": "a calculated one from the Alexandria database"}, "ground_state": {"method": "r²SCAN+rVV10", "program": "dft", "energy_above_hull_meV_per_atom": 55, "band_gap_eV": 0.62, "band_gap_with_spin_orbit_eV": 0.54, "magnetic_order": "none"}, "notes_on_the_results": {"notes": ["With 2% less and more volume (steps of 0.02 in ln V), and the shape and atoms relaxed, the pressure changes by +0.73 and −0.68 GPa, which is a bulk modulus of 35.1 GPa. Each 1% of volume changes a by 0.40%, b by 0.27% and c by 0.32%, and the angles too.", "The r²SCAN+rVV10 gap changes by −48 meV when squeezed and by +48 meV when stretched, so dE/d ln V is 2.41 eV and dE/dP is −68.6 meV per GPa.", "The least direct gap changes by −58 meV when squeezed and by +55 meV when stretched, so its dE/d ln V is 2.82 eV and its dE/dP is −80.4 meV per GPa."]}, "run_times": {"this_property": ["r²SCAN+rVV10 relaxation in a fixed cell, 7 runs (7 atoms, 160 k-points): from 7 s (1 step) to 18 s (5 steps) on 16 vCPUs (AMD EPYC), summing to 88 s.", "r²SCAN+rVV10 single point with band energies, 3 runs (7 atoms, 96 k-points, bands at 45 k-points): 15 to 17 s each on 4 vCPUs (AMD EPYC), summing to 49 s.", "Together these used 27 vCPU-minutes."]}}